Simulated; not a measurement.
{"formula": "Tl2AgAlCl6", "space_group": "P-3m1", "property": "orbital make-up of the electronic states", "method": {"name": "r²SCAN+rVV10, with Löwdin's projections of the states", "program": "our DFT code", "known_error": "In our tests on 61 crystals, our DFT code and VASP agreed within 0.05 eV on a centre and 1 point on a share nine times in ten, but another choice of orbitals often changes a share by 10 to 60% of itself, and typically moves a centre by 0.1 eV, or by 0.3 for an early metal's d and 0.7 for a metal's p."}, "notes": ["Our DFT code projects the states on free atoms' orbitals, made orthogonal by Löwdin's method, and our own script averages over energy, so counts and shares are approximate.", "A shell's centre is the mean energy of the middle 80% of its filled states, over all its element's atoms, and its marks are the means around their 10% and 90% points. Its count includes its share of the bonds, so a formally empty shell has one too.", "The shares of the highest filled and the lowest empty state are means over any states that are degenerate with them. Those within 0.3 eV can differ, since a flatter band nearby can outweigh that state.", "The rest of the states lies in shells that aren't named, such as most elements' outer s, or in no orbital, as between the atoms. Most metals' empty p shells aren't projected on, so their neighbours' counts and shares take in part of that weight.", "These states are calculated without spin–orbit coupling, which would split Tl 6p.", "The remaining notes are on the crystal's structure and ground state.", "r²SCAN+rVV10 puts Cu's and Ag's filled d levels too high, so such a compound's gap is typically 1 to 2 eV too narrow, and can close.", "With spin–orbit coupling a gap in r²SCAN+rVV10 is usually too narrow, so it needn't be nearer the real one than the gap without."], "values": {"filled_shells": {"Tl 6s": {"electrons_per_atom": 2.0, "centre_eV": -3.55, "lower_mark_eV": -5.0, "upper_mark_eV": -1.3}, "Tl 6p": {"electrons_per_atom": 0.7, "centre_eV": null, "lower_mark_eV": null, "upper_mark_eV": -1.0}, "Ag 4d": {"electrons_per_atom": 9.9, "centre_eV": -1.71, "lower_mark_eV": -3.4, "upper_mark_eV": -0.2}, "Al 3p": {"electrons_per_atom": 1.6, "centre_eV": null, "lower_mark_eV": null, "upper_mark_eV": -3.6}, "Cl 3p": {"electrons_per_atom": 5.5, "centre_eV": -2.61, "lower_mark_eV": -4.7, "upper_mark_eV": -1.0}}, "shares_within_0.3_eV_of_the_valence_band_top_percent": {"Ag 4d": 48, "Cl 3p": 47, "Tl 6p": 2, "Tl 6s": 2, "the rest": 1}, "shares_within_0.3_eV_of_the_conduction_band_bottom_percent": {"Tl 6p": 63, "Cl 3p": 6, "Al 3p": 1, "Tl 6s": 1, "the rest": 30}, "shares_of_the_highest_filled_state_percent": {"Cl 3p": 56, "Ag 4d": 42, "the rest": 1}, "shares_of_the_lowest_empty_state_percent": {"Tl 6p": 56, "Cl 3p": 7, "the rest": 37}}, "structure": {"cell": {"a": 6.838, "c": 6.527}, "sites": [["Tl", "2d", "1/3", "2/3", 0.3188], ["Ag", "1a", 0, 0, 0], ["Al", "1b", 0, 0, 0.5], ["Cl", "6i", 0.1614, 0.8386, 0.7059]], "relaxed_in": "r²SCAN+rVV10", "starting_structure": "a calculated one from the Alexandria database"}, "ground_state": {"method": "r²SCAN+rVV10", "program": "our DFT code", "energy_above_hull_meV_per_atom": 39, "magnetic_order": "none"}, "notes_on_the_results": {"notes": ["Part of Tl 6p lies far down, among the s bands, which pull its lower mark down to −15.2 eV, and can pull its centre too, which comes out at −5.05 eV, so neither is given as a value.", "Part of Al 3p lies far down, among the s bands, which pull its lower mark down to −15.0 eV, and can pull its centre too, which comes out at −9.07 eV, so neither is given as a value.", "Energies are from the valence-band top, and states are counted down to −12 eV, or −17 for Tl 6s, Tl 6p, Al 3p and Cl 3p. A shell may have gaps between its marks, so its centre is a mean and needn't be a level. Weight in a distant band can pull a mark far out, and the centre too."]}, "run_times": {"this_property": ["Our DFT code, r²SCAN+rVV10 single point with density of states (10 atoms, 100 k-points, 900-point k-mesh for the density of states): 8 s on 16 vCPUs (AMD EPYC)."]}}